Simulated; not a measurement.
{"material": "amorphous SiO₂/largely crystalline HfO₂ with an oxide layer of 50% Ca and 50% Ga", "family": "dipole layers between amorphous silica and largely crystalline hafnia", "design": {"dopant": "Ca", "codopant": "Ga", "share": 50}, "added_cations_1e14_per_cm2": {"Ca": 3.63, "Ga": 3.63}, "method": "Learned potentials made this structure. NEP89 quenched the two films, and PET-MAD relaxed them, and then, with every mass set to 25 u, melted the middle of the stack at 5000 K, held it at 3200 K for 4.5 ps, cooled it to 1400 K in 9 ps and then to 100 K, and relaxed it. r²SCAN at 500 eV (PAW, Γ point, dipole correction) then relaxed it for up to 12 steps, towards 0.12 eV/Å. Atoms tagged 0 stayed where the potentials put them, and those tagged 2 moved as one body. The undoped stacks' and crystalline oxides' values were calculated beforehand in the DFT code, with the same PAW files. A threshold shift is the vacuum step of a blank, which is the same stack with a layer of HfO₂, less this stack's.", "check_against_measurements": "This method missed its check: for six elements, differences between mean shifts were 0.32 V off, where 0.25 was allowed and predicting no change gives 0.44. That supports a large change's direction, and not its size. The other quantities are unchecked. No measured shift was compared for Ca. No measured shift was compared for Ga.", "limits": "There is no silicon channel, gate metal or fixed charge, and the layer was put at the interface by hand. The potentials have no explicit long-range electrostatics. PET-MAD's energies favour large dipoles more than r²SCAN's do, so it probably exaggerates differences between layers. The slab's free faces can set its gap. The melt's height is fixed by an assumed volume for each oxide, which the added thickness mostly repeats.", "note": "This is one small glass. Its step scatters from glass to glass by 0.6 to 1.2 V, depending on the layer, so only the mean of many is a prediction. A state's shares are as the DFT code divides it among the atoms, and another division would give other shares.", "zero_of_the_shifts": "The blank only adds HfO₂ to HfO₂, which should shift nothing, yet its vacuum step lies 0.26 ± 0.05 V from that of the stack with no layer, for an unknown cause. So the zero of these shifts is unsure by about that much, and those from the blank were mostly more negative than the measured ones.", "threshold_shift_of_all_cells_V": {"mean": -0.454, "standard_error": 0.081, "cells": 127, "mean_from_the_stack_with_no_layer": -0.193}, "r2SCAN": {"vacuum_step_hafnia_less_silica_eV": -2.051, "slab_gap_eV": 3.657, "highest_filled_state_shares": {"O": 0.92, "Si": 0.03, "Hf": 0.0, "Ca": 0.03, "Ga": 0.01}, "lowest_empty_state_shares": {"O": 0.4, "Si": 0.0, "Hf": 0.59, "Ca": 0.0, "Ga": 0.0}, "threshold_shift_V": 0.127, "largest_force_left_eV_per_angstrom": 0.07, "dopants": {"Ca": {"effective_coordination_number": 5.19, "oxygen_bond_angstrom": 2.388, "share_of_its_oxygens_on_Si": 0.69, "share_of_its_oxygens_on_Hf": 0.31}, "Ga": {"effective_coordination_number": 3.91, "oxygen_bond_angstrom": 1.846, "share_of_its_oxygens_on_Si": 0.6, "share_of_its_oxygens_on_Hf": 0.33}}, "Si_O_Si_bridges": 40, "oxygens_on_one_Si": 16, "O_O_bonds": 0}, "structure_from_the_learned_potentials": {"cell_angstrom": [10.5, 10.5, 29.0], "elements": "O O O O O Si O Si O O O O Si O Si O Si O Si O O O O Si O Si Si Si O Si O O O Si O Si Si O Si Si O O Si O O Si O Si O O O O O O O Si Si O O O O Si O O O O O O Si O O Si O O O O Hf O Hf Hf Hf Hf O O O O O O O Hf O O O O O O Hf O Hf Hf O O O O O O Hf O O O O Hf O Hf O O O Hf O Hf O O O O Hf O O O O O Hf Hf Hf O O Hf Hf O O Hf O Hf Hf Hf Ca O Ga O O O Ga O Ga Ca O Ca O Ca O Ga O O", "tags": "111010001010100110011111111010010001111111010010001100111010000001000010112111222221212221211121221211112122112121212222221122122212111112112112111111111111111111", "positions_angstrom": [[5.092, 1.082, 10.735], [2.218, 7.691, 10.0], [6.415, 4.878, 11.031], [7.817, 4.798, 8.18], [1.74, 3.73, 12.619], [1.522, 1.25, 6.429], [5.402, 3.393, 7.923], [4.64, 0.647, 6.56], [6.364, 7.44, 16.233], [2.52, 8.545, 5.609], [4.042, 4.587, 9.977], [1.077, 5.396, 6.91], [4.875, 10.471, 9.57], [9.558, 6.74, 8.141], [8.636, 4.002, 7.024], [9.456, 1.011, 9.452], [3.734, 7.155, 13.242], [3.071, 0.876, 6.315], [10.462, 2.067, 8.782], [7.375, 6.9, 9.376], [4.523, 8.531, 13.402], [0.434, 4.278, 15.016], [4.346, 5.997, 12.253], [7.935, 4.617, 11.549], [0.346, 9.705, 10.966], [8.459, 7.209, 12.639], [7.277, 8.336, 10.06], [1.106, 8.886, 6.326], [8.15, 5.624, 12.803], [4.436, 5.568, 5.928], [0.708, 10.421, 5.866], [0.695, 2.783, 10.123], [4.964, 9.688, 5.926], [10.241, 6.297, 6.722], [1.336, 2.779, 5.823], [7.525, 8.259, 15.511], [4.848, 4.748, 11.369], [8.592, 9.144, 9.623], [4.177, 1.734, 11.919], [9.395, 10.256, 10.499], [2.212, 7.582, 12.736], [8.119, 3.096, 11.812], [2.011, 4.146, 6.456], [8.412, 0.133, 11.753], [1.316, 8.785, 7.953], [4.153, 4.334, 8.408], [2.593, 1.544, 11.607], [5.995, 3.208, 6.398], [0.04, 7.7, 5.944], [4.352, 5.691, 7.548], [9.081, 5.16, 10.474], [0.14, 1.707, 12.574], [7.597, 3.036, 6.293], [9.241, 5.176, 6.054], [3.317, 10.022, 9.667], [1.22, 2.5, 11.661], [4.188, 5.23, 15.641], [9.753, 3.099, 7.764], [7.4, 8.01, 11.666], [5.626, 4.54, 5.534], [3.855, 8.33, 7.848], [4.02, 8.399, 6.218], [4.667, 7.1, 5.482], [5.421, 1.825, 5.794], [1.115, 1.322, 7.974], [5.931, 9.244, 9.853], [2.792, 3.655, 7.809], [5.012, 0.698, 8.144], [2.661, 8.774, 8.87], [3.067, 4.83, 5.414], [4.632, 3.311, 12.155], [8.626, 5.834, 9.109], [7.062, 9.776, 15.352], [0.933, 2.927, 17.853], [2.245, 2.019, 23.585], [8.946, 7.9, 16.306], [3.803, 9.606, 19.483], [8.638, 2.877, 16.629], [7.494, 8.416, 23.158], [2.243, 5.83, 22.063], [0.494, 8.417, 23.161], [0.494, 3.166, 23.16], [7.494, 6.943, 21.77], [9.344, 5.706, 19.936], [0.493, 9.668, 21.576], [7.257, 0.45, 17.894], [0.495, 1.695, 21.77], [5.745, 7.271, 23.584], [0.495, 4.418, 21.578], [5.971, 6.813, 18.043], [9.242, 9.71, 23.531], [10.479, 8.29, 18.248], [10.428, 5.238, 17.652], [1.266, 8.646, 15.064], [9.243, 2.019, 23.584], [9.221, 3.104, 19.593], [3.995, 8.416, 23.161], [7.493, 1.694, 21.77], [5.452, 1.549, 18.096], [5.743, 5.83, 22.062], [9.255, 10.438, 19.903], [2.236, 0.525, 19.978], [4.337, 5.569, 17.375], [2.071, 1.556, 15.237], [2.244, 7.27, 23.586], [7.99, 7.865, 14.017], [5.743, 0.581, 22.06], [9.244, 7.269, 23.586], [3.873, 0.269, 17.752], [7.708, 7.885, 18.876], [3.992, 4.416, 21.579], [9.207, 6.768, 18.123], [7.493, 9.667, 21.574], [2.301, 1.594, 17.213], [3.992, 9.666, 21.577], [2.254, 5.068, 19.79], [2.241, 9.711, 23.534], [2.243, 0.581, 22.061], [0.494, 6.944, 21.771], [9.244, 0.581, 22.059], [5.744, 2.02, 23.585], [5.743, 4.462, 23.536], [3.251, 3.901, 15.49], [5.677, 5.66, 19.854], [7.494, 3.166, 23.161], [3.994, 1.694, 21.771], [7.581, 1.608, 14.012], [3.994, 6.942, 21.774], [7.492, 4.417, 21.577], [2.241, 4.461, 23.537], [7.616, 4.186, 19.494], [9.244, 5.83, 22.061], [7.404, 9.749, 19.453], [2.277, 8.432, 19.559], [5.666, 0.361, 19.945], [0.061, 9.315, 16.363], [4.076, 4.446, 19.264], [9.243, 4.459, 23.534], [5.299, 8.45, 18.917], [0.716, 9.704, 19.504], [5.744, 9.712, 23.533], [0.366, 4.219, 19.404], [7.866, 1.167, 15.968], [3.994, 3.165, 23.162], [0.91, 6.496, 14.264], [5.943, 3.148, 19.258], [10.197, 3.695, 16.553], [9.623, 0.289, 15.621], [10.053, 7.337, 12.342], [1.084, 0.046, 17.641], [1.036, 8.049, 11.334], [5.912, 1.959, 16.271], [1.852, 3.261, 14.425], [5.685, 2.945, 14.307], [7.566, 5.46, 17.925], [6.392, 9.923, 13.121], [3.371, 6.405, 14.724], [2.674, 10.076, 13.832], [5.611, 4.98, 15.035], [8.824, 1.684, 12.677], [3.67, 2.789, 18.24], [4.549, 0.988, 13.292]]}, "structure_after_r2SCAN": {"cell_angstrom": [10.5, 10.5, 29.0], "elements": "O O O O O Si O Si O O O O Si O Si O Si O Si O O O O Si O Si Si Si O Si O O O Si O Si Si O Si Si O O Si O O Si O Si O O O O O O O Si Si O O O O Si O O O O O O Si O O Si O O O O Hf O Hf Hf Hf Hf O O O O O O O Hf O O O O O O Hf O Hf Hf O O O O O O Hf O O O O Hf O Hf O O O Hf O Hf O O O O Hf O O O O O Hf Hf Hf O O Hf Hf O O Hf O Hf Hf Hf Ca O Ga O O O Ga O Ga Ca O Ca O Ca O Ga O O", "tags": "111010001010100110011111111010010001111111010010001100111010000001000010112111222221212221211121221211112122112121212222221122122212111112112112111111111111111111", "positions_angstrom": [[5.1, 1.076, 10.744], [2.222, 7.707, 10.013], [6.438, 4.946, 11.102], [7.817, 4.798, 8.18], [1.76, 3.763, 12.564], [1.522, 1.25, 6.429], [5.402, 3.393, 7.923], [4.64, 0.647, 6.56], [6.386, 7.591, 16.193], [2.52, 8.545, 5.609], [4.071, 4.623, 9.971], [1.077, 5.396, 6.91], [4.866, 10.473, 9.567], [9.558, 6.74, 8.141], [8.636, 4.002, 7.024], [9.416, 1.042, 9.423], [3.754, 7.243, 13.211], [3.071, 0.876, 6.315], [10.462, 2.067, 8.782], [7.358, 6.903, 9.333], [4.564, 8.609, 13.35], [0.56, 4.502, 14.99], [4.318, 6.051, 12.234], [7.969, 4.707, 11.604], [0.318, 9.731, 10.883], [8.466, 7.307, 12.642], [7.262, 8.34, 10.013], [1.106, 8.886, 6.326], [8.19, 5.721, 12.854], [4.436, 5.568, 5.928], [0.708, 10.421, 5.866], [0.694, 2.774, 10.12], [4.964, 9.688, 5.926], [10.241, 6.297, 6.722], [1.336, 2.779, 5.823], [7.536, 8.425, 15.473], [4.859, 4.807, 11.367], [8.554, 9.177, 9.567], [4.194, 1.775, 11.907], [9.362, 10.277, 10.449], [2.226, 7.694, 12.745], [8.205, 3.19, 11.842], [2.011, 4.146, 6.456], [8.41, 0.173, 11.722], [1.316, 8.785, 7.953], [4.153, 4.334, 8.408], [2.614, 1.562, 11.597], [5.995, 3.208, 6.398], [0.04, 7.7, 5.944], [4.352, 5.691, 7.548], [9.09, 5.248, 10.506], [0.164, 1.72, 12.584], [7.597, 3.036, 6.293], [9.241, 5.176, 6.054], [3.307, 10.033, 9.66], [1.232, 2.505, 11.653], [4.248, 5.366, 15.606], [9.753, 3.099, 7.764], [7.422, 8.03, 11.613], [5.626, 4.54, 5.534], [3.855, 8.33, 7.848], [4.02, 8.399, 6.218], [4.667, 7.1, 5.482], [5.421, 1.825, 5.794], [1.115, 1.322, 7.974], [5.906, 9.237, 9.837], [2.792, 3.655, 7.809], [5.012, 0.698, 8.144], [2.661, 8.774, 8.87], [3.067, 4.83, 5.414], [4.637, 3.356, 12.126], [8.626, 5.834, 9.109], [7.053, 9.938, 15.371], [0.973, 3.187, 17.819], [2.248, 2.266, 23.543], [8.986, 8.068, 16.219], [3.803, 9.849, 19.437], [8.726, 3.052, 16.477], [7.498, 8.664, 23.116], [2.246, 6.078, 22.02], [0.498, 8.665, 23.118], [0.498, 3.414, 23.118], [7.498, 7.191, 21.728], [9.365, 5.974, 19.889], [0.497, 9.916, 21.533], [7.295, 0.695, 17.866], [0.498, 1.943, 21.728], [5.749, 7.519, 23.542], [0.498, 4.666, 21.535], [5.967, 7.038, 18.008], [9.246, 9.958, 23.489], [10.43, 8.56, 18.234], [10.44, 5.49, 17.574], [1.362, 8.828, 15.127], [9.247, 2.266, 23.542], [9.234, 3.38, 19.522], [3.998, 8.664, 23.119], [7.497, 1.941, 21.728], [5.474, 1.783, 18.049], [5.747, 6.078, 22.02], [9.245, 10.704, 19.878], [2.242, 0.786, 19.93], [4.362, 5.74, 17.327], [2.089, 1.721, 15.218], [2.247, 7.517, 23.544], [7.927, 8.05, 13.957], [5.747, 0.828, 22.017], [9.248, 7.517, 23.543], [3.883, 0.502, 17.706], [7.692, 8.133, 18.8], [3.996, 4.664, 21.537], [9.203, 7.005, 18.066], [7.497, 9.915, 21.532], [2.321, 1.821, 17.182], [3.996, 9.914, 21.534], [2.271, 5.308, 19.749], [2.245, 9.959, 23.492], [2.247, 0.829, 22.018], [0.498, 7.192, 21.729], [9.248, 0.829, 22.017], [5.748, 2.268, 23.542], [5.747, 4.71, 23.494], [3.348, 4.006, 15.438], [5.689, 5.895, 19.817], [7.498, 3.413, 23.118], [3.998, 1.942, 21.729], [7.548, 1.679, 13.945], [3.997, 7.19, 21.732], [7.495, 4.665, 21.535], [2.245, 4.709, 23.495], [7.622, 4.443, 19.463], [9.248, 6.078, 22.019], [7.409, 9.992, 19.411], [2.258, 8.7, 19.5], [5.673, 0.601, 19.899], [0.082, 9.528, 16.328], [4.091, 4.663, 19.223], [9.247, 4.707, 23.491], [5.274, 8.672, 18.866], [0.705, 9.977, 19.455], [5.748, 9.959, 23.491], [0.384, 4.489, 19.344], [7.889, 1.345, 15.91], [3.998, 3.413, 23.119], [0.937, 6.704, 14.322], [5.97, 3.386, 19.206], [10.252, 3.926, 16.489], [9.615, 0.426, 15.5], [10.066, 7.466, 12.4], [1.05, 0.315, 17.595], [1.038, 8.115, 11.33], [5.946, 2.165, 16.231], [1.916, 3.415, 14.376], [5.699, 3.092, 14.258], [7.577, 5.693, 17.892], [6.427, 10.022, 13.083], [3.406, 6.525, 14.705], [2.777, 10.171, 13.882], [5.675, 5.132, 15.008], [8.846, 1.717, 12.651], [3.69, 3.008, 18.226], [4.572, 1.074, 13.3]]}, "run_times": ["melt and quench of 2 cells with the learned potential PET-MAD, 64 runs (162 atoms): 1,924 to 5,153 s each on 4 vCPUs (AMD EPYC, Intel Xeon).", "r²SCAN relaxation, 127 runs (162 atoms): 104 to 951 s each on 16 vCPUs (AMD EPYC, Intel Xeon).", "HSE06 single point, 4 runs (162 atoms): 453 to 1,264 s each on 16 vCPUs (AMD EPYC, Intel Xeon)."]}